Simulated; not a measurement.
{"formula": "Ce2Si2O7", "space_group": "P2_1/c", "property": "orbital make-up of the electronic states", "method": {"name": "r²SCAN+U (U = 1 eV on Ce), with Löwdin's projections of the states", "program": "dft", "known_error": "We haven't tested it with a U on an f shell, and without a U another choice of orbitals often changes a share by 10 to 60% of itself, and typically moves a centre by 0.1 eV, or by 0.3 for an early metal's d and 0.7 for a metal's p."}, "notes": ["The DFT code projects the states on free atoms' orbitals, made orthogonal by Löwdin's method, and our own script averages over energy, so counts and shares are approximate.", "A shell's centre is the mean energy of the middle 80% of its filled states, over all its element's atoms, and its marks are the means around their 10% and 90% points. Its count includes its share of the bonds, so a formally empty shell has one too.", "What a shell has below the lowest energy that is counted, as in the 2s bands of N, O and F, is left out, so its count can be short.", "Energies are from the valence-band top, and states are counted down to −12 eV. A shell may have gaps between its marks, so its centre is a mean and needn't be a level. Weight in a distant band can pull a mark far out, and the centre too.", "The U lowers the filled states of the shell that it acts on and raises the empty ones, so these figures depend on its size.", "The shares of the highest filled and the lowest empty state are means over any states that are degenerate with them. Those within 0.3 eV can differ, since a flatter band nearby can outweigh that state.", "The rest of the states lies in shells that aren't named, such as most elements' outer s, or in no orbital, as between the atoms. Most metals' empty p shells aren't projected on, so their neighbours' counts and shares take in part of that weight.", "The d shell of Ce is wide enough to take in part of the neighbours' states, so its weight in the filled states can be too high.", "These states are calculated without spin–orbit coupling, which would split Ce 4f.", "The remaining notes are on the crystal's structure and ground state.", "A real form can lie above another if it is made at high pressure or temperature. DFT can also misrank two forms, as r²SCAN puts rutile above anatase, and hcp Co above bcc.", "In our tests on UO₂, CeO₂ and CeF₃, the gap in r²SCAN+U was about 1 to 3 eV too narrow (against the measured gaps in Chen and Kaltsoyannis, J. Phys. Chem. C 126, 11426, 2022; Lukens et al., Chemical Science, 2023; and Itoh et al., Journal of Luminescence, 2009).", "r²SCAN+U can choose the wrong magnetic order, or give one to a crystal that really has none."], "caution": "The crystal's structure or ground state is in some doubt; see the notes after the results.", "structure": {"cell": {"a": 5.443, "b": 8.719, "c": 14.157, "beta": 112.32}, "sites": [["Ce", "4e", 0.014, 0.1933, 0.2671], ["Ce", "4e", 0.3319, 0.1073, 0.5895], ["Si", "4e", 0.2532, 0.747, 0.0258], ["Si", "4e", 0.4485, 0.5049, 0.6796], ["O", "4e", 0.0847, 0.6451, 0.079], ["O", "4e", 0.0694, 0.7416, 0.9058], ["O", "4e", 0.2665, 0.0861, 0.7591], ["O", "4e", 0.2691, 0.5269, 0.7488], ["O", "4e", 0.2968, 0.5776, 0.5667], ["O", "4e", 0.4667, 0.156, 0.4465], ["O", "4e", 0.4766, 0.6725, 0.327]], "relaxed_in": "r²SCAN+U (U = 1 eV on Ce)", "starting_structure": "a measured one from the Crystallography Open Database"}, "values": {"filled_shells": {"Ce 5d": {"electrons_per_atom": 1.1, "centre_eV": -5.28, "lower_mark_eV": -7.2, "upper_mark_eV": -3.6}, "Ce 4f": {"electrons_per_atom": 1.2, "centre_eV": -0.43, "lower_mark_eV": -3.8, "upper_mark_eV": 0.0}, "Si 3p": {"electrons_per_atom": 0.9, "centre_eV": -6.5, "lower_mark_eV": -8.3, "upper_mark_eV": -4.9}, "O 2p": {"electrons_per_atom": 5.0, "centre_eV": -4.86, "lower_mark_eV": -7.5, "upper_mark_eV": -3.3}}, "shares_within_0.3_eV_of_the_valence_band_top_percent": {"Ce 4f": 98, "O 2p": 1}, "shares_within_0.3_eV_of_the_conduction_band_bottom_percent": {"Ce 4f": 97, "Ce 5d": 1, "O 2p": 1, "the rest": 1}, "shares_of_the_highest_filled_state_percent": {"Ce 4f": 99, "O 2p": 1}, "shares_of_the_lowest_empty_state_percent": {"Ce 4f": 98, "Ce 5d": 1}, "other_spins_edge_below_the_valence_band_top_eV": 2.92, "other_spins_edge_above_the_conduction_band_bottom_eV": 0.83, "top_and_bottom_have_opposite_spins": false}, "ground_state": {"method": "r²SCAN+U", "program": "dft", "energy_above_hull_meV_per_atom": 6, "magnetic_order": "ferromagnetic", "kind_of_order_is_decided_in_this_method": false}, "notes_on_the_results": {"notes": ["The remaining notes are on the crystal's structure and ground state.", "The crystal lies 6 meV per atom above another structure of this formula, in space group P4_1.", "The magnetic order is undecided, since the lowest states are too close to rank with confidence.", "The electrons with a U may settle in several states, and this is the lowest that a search found in this cell."]}, "run_times": {"this_property": ["r²SCAN+U single point with density of states (44 atoms, 45 k-points, 350-point k-mesh for the density of states, spin-polarised): 5.6 min on 16 vCPUs (AMD EPYC)."]}}